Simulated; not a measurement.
{"formula": "Y2PtIn8", "space_group": "P4/mmm", "property": "optical response and colour of a metal", "method": {"name": "r²SCAN", "program": "dft", "known_error": "In our tests on 21 metals, its reflectance near 633 nm missed the measured one by 4 percentage points in the median, but by 19 to 28 in copper, TiN and AuAl₂, and in an earlier test by 38 in VN."}, "notes": ["The spectrum is that of independent particles, without local fields or spin–orbit coupling. The free electrons' damping isn't calculated, but taken as 0.1 eV. The transitions between bands are smeared by 0.1 eV, and their lifetimes, which would smooth peaks and dips, are left out.", "A reflectance is a flat surface's at normal incidence, and the colour is that of its mirror reflection in daylight. They and ε are means over polarisations. The film is free-standing and has that mean ε, and the sunlight is AM1.5G. The sphere is far smaller than the wavelength, and a value for a range is a mean over photon energy.", "The lowest plasmon is taken as the first energy at which ε₁ rises through zero with an ε₂ under 2, or under 5 if that zero is sharp. The strongest peak of energy loss can lie far higher. Over 8 eV ε₁ often grazes zero, so the plasmon can be many eV wide, and another zero could have counted. Its energy hasn't been tested against measurement."], "structure": {"cell": {"a": 4.665, "c": 12.025}, "sites": [["Y", "2g", 0, 0, 0.3119], ["Pt", "1a", 0, 0, 0], ["In", "2e", 0, 0.5, 0.5], ["In", "2h", 0.5, 0.5, 0.3086], ["In", "4i", 0, 0.5, 0.1261]], "relaxed_in": "r²SCAN", "starting_structure": "a calculated one, made by putting other elements into a structure from the Materials Project or the Crystallography Open Database and relaxing it with the learned potential PET-OMat"}, "values": {"unscreened_plasma_energy_of_free_electrons_eV": 4.95, "least_unscreened_plasma_energy_over_polarisations_eV": 3.59, "polarisation_of_plasmon_and_onset": "across c", "lowest_plasmon_eV": 12.03, "interband_onset_eV": null, "reflectance_percent": {"450 nm": 65, "550 nm": 64, "633 nm": 65, "650 nm": 64}, "permittivity_at_633_nm": {"ε1": -7.8, "ε2": 28}, "interband_ε2": {"0.5 eV": 70, "0.75 eV": 47, "1 eV": 38, "1.25 eV": 36, "1.5 eV": 32, "2 eV": 27, "3 eV": 12, "5 eV": 6.2}, "plasmonic_quality_−ε1/ε2_at_633_nm": 0.28, "colour_CIELAB": {"L*": 85, "a*": 0, "b*": 0, "C*": 0}, "sunlight_absorbed_by_an_opaque_piece_percent": 32, "daylight_through_a_10_nm_film_percent": 16, "width_of_hyperbolic_range_eV": 0.0, "absorption_of_a_small_sphere_in_water_um2_per_um3": {"400 to 700 nm": 13, "700 to 1350 nm": 4.1}, "mean_interband_ε2_from_800_to_2500_nm": 42}, "ground_state": {"method": "r²SCAN", "program": "dft", "energy_above_hull_meV_per_atom": 11, "magnetic_order": "none"}, "notes_on_the_results": {"notes": ["The free electrons' plasma energy is 4.95 eV (5.5 across c and 3.6 along c). The plasmon is given for light polarised across c, where the crystal conducts best. With the transitions between bands, the lowest plasmon lies at 12.03 eV, where that polarisation's ε₁ rises through zero and ε₂, with the free electrons' part, is 0.38.", "For light polarised across c, the ε₂ of the transitions between bands is already over 1 at 0.3 eV, the lowest energy that is looked at, so no onset is given. A clear window, in which it stays under 1 just above the plasmon, is looked for only where the plasmon lies under 5 eV.", "The absorption of a small sphere of it in water has no strong, clear peak between 0.5 and 5 eV, but rises to 78 μm² per μm³ by 5 eV. The sphere's plasmon needs ε₁ near −3.5 and a small ε₂.", "From 1.08 eV to 1.16 eV, ε₁ is negative for one polarisation and positive for another. But to count as hyperbolic it has to be larger in size than ε₂ in both, and no such range is 0.05 eV wide. Within that stretch it comes nearest at 1.12 eV, where ε is −17 + 33i across c and 1.3 + 49i along c."]}, "run_times": {"this_property": ["r²SCAN single point with independent-particle optics (11 atoms, 256 k-points, 128-point k-mesh for the optics, 163 bands, k·p interpolation between the k-points): 1.7 min on 4 vCPUs (AMD EPYC)."]}}